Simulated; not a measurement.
{"formula": "C12H15F3N4O2Sn", "space_group": "P-1", "property": "effective masses", "method": {"name": "r²SCAN+rVV10 without spin–orbit coupling or phonons, as the bare bands' conductivity masses, averaged over each edge's carriers at 300 K", "program": "The DFT code and BoltzTraP2 26.3.1"}, "notes": ["A carrier's mass is the harmonic mean over directions.", "The distance to the next band is the least at one k-point, among the states within 0.1 eV of the edge.", "A density-of-states mass gives the effective density of states at 300 K, and can lie under the conductivity mass where a band isn't parabolic.", "Values are capped at 50 mₑ. A heavier mass is only rough, and the interpolation's noise can make it far too light.", "Coordinates of k are in the reciprocal axes of the conventional cell.", "The remaining notes are on the crystal's structure and ground state.", "In a crystal of molecules, the gap in r²SCAN+rVV10 was typically 35 to 45% narrower than by G₀W₀ in our tests."], "caution": "The crystal's structure or ground state is in some doubt; see the notes after the results.", "values": {"electron_mass_mₑ": 6.7, "electron_masses_by_direction_mₑ": {"at 2° from b": 2.4, "at 16° from the normal to the bc plane": 36, "normal to the ab plane": "over 50"}, "electron_density_of_states_mass_mₑ": 7.9, "effective_density_of_conduction_states_at_300_K_per_cm3": 5.6e+20, "conduction_bottom_at": "zone-boundary point k = (0.5, −0.5, 0.5)", "distance_to_the_next_conduction_band_eV": 0.08, "hole_mass_mₑ": 10, "hole_masses_by_direction_mₑ": {"at 6° from the normal to the bc plane": 5.9, "at 6° from [011]": 11, "at 18° from [01−1]": 41}, "hole_density_of_states_mass_mₑ": 6.9, "effective_density_of_valence_states_at_300_K_per_cm3": 4.6e+20, "valence_top_at": "zone-boundary point k = (0.5, −0.5, 0.5)", "distance_to_the_next_valence_band_eV": 0.06}, "structure": {"cell": {"a": 8.039, "b": 8.331, "c": 11.594, "alpha": 108.24, "beta": 100.47, "gamma": 105.69}, "sites": [["Sn", "2i", 0.1371, 0.0166, 0.2298], ["C", "2i", 0.1331, 0.4026, 0.244], ["C", "2i", 0.204, 0.5197, 0.8588], ["C", "2i", 0.2039, 0.6914, 0.8474], ["C", "2i", 0.2329, 0.738, 0.4961], ["C", "2i", 0.2554, 0.5638, 0.4855], ["C", "2i", 0.2604, 0.344, 0.167], ["C", "2i", 0.2688, 0.9716, 0.8502], ["C", "2i", 0.3069, 0.3281, 0.5181], ["C", "2i", 0.3221, 0.5077, 0.5789], ["C", "2i", 0.3515, 0.2011, 0.5728], ["C", "2i", 0.3449, 0.8479, 0.873], ["C", "2i", 0.3594, 0.1602, 0.8661], ["O", "2i", 0.2549, 0.1792, 0.1404], ["O", "2i", 0.3608, 0.4561, 0.1405], ["N", "2i", 0.0504, 0.7223, 0.8088], ["N", "2i", 0.0886, 0.8932, 0.8108], ["N", "2i", 0.2055, 0.4211, 0.3738], ["N", "2i", 0.2369, 0.2772, 0.3931], ["H", "2i", 0.093, 0.7296, 0.4898], ["H", "2i", 0.1331, 0.5334, 0.2446], ["H", "2i", 0.1261, 0.4026, 0.771], ["H", "2i", 0.1466, 0.4999, 0.9339], ["H", "2i", 0.2304, 0.1205, 0.5867], ["H", "2i", 0.2678, 0.7819, 0.4215], ["H", "2i", 0.2771, 0.1977, 0.801], ["H", "2i", 0.32, 0.8411, 0.5876], ["H", "2i", 0.3425, 0.5227, 0.8826], ["H", "2i", 0.3774, 0.5892, 0.6789], ["H", "2i", 0.3795, 0.2528, 0.9623], ["H", "2i", 0.3989, 0.1092, 0.5088], ["H", "2i", 0.454, 0.2748, 0.6646], ["H", "2i", 0.4866, 0.8687, 0.9021], ["H", "2i", 0.4905, 0.1766, 0.8487], ["F", "2i", 0.0242, 0.9003, 0.3322], ["F", "2i", 0.0388, 0.8036, 0.0741], ["F", "2i", 0.3614, -0.0226, 0.2838]], "relaxed_in": "r²SCAN+rVV10", "starting_structure": "a measured one from the Crystallography Open Database"}, "ground_state": {"method": "r²SCAN+rVV10", "program": "dft", "energy_above_hull_meV_per_atom": 226, "magnetic_order": "none"}, "notes_on_the_results": {"notes": ["Electrons, whose edge lies at the zone-boundary point k = (0.5, −0.5, 0.5): 2.38 mₑ at 2° from b, 35.8 at 16° from the normal to the bc plane and 430 normal to the ab plane, with a harmonic mean of 6.67. Their density-of-states mass, with all bands and valleys, is 7.88 mₑ. At the edge's own wavevector, the next band lies 0.23 eV higher. Among the states within 0.1 eV of the edge, that vertical distance falls to about 0.08 eV.", "The remaining notes are on the crystal's structure and ground state.", "The crystal's relaxation moved far from the starting structure."], "on_the_method": {"known_error": "We have no test on crystals of molecules or on bands as narrow as its electrons' and holes', whose masses depend strongly on the functional, and whose real carriers often hop as small polarons."}}, "run_times": {"this_property": ["r²SCAN+rVV10 single point with band energies, 4 runs (74 atoms, 18 k-points): from 35 s (bands at 51 k-points) to 3.6 min (bands at 320 k-points) on 16 vCPUs, summing to 5.6 min.", "BoltzTraP2, band interpolation and Boltzmann transport (74 atoms, 9 bands, 311 irreducible k-points): 3 s on 4 vCPUs (Intel Xeon).", "Together these used 90 vCPU-minutes."]}}